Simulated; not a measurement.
{"material": "amorphous Si₅₇Al₃₈B₅ oxide", "nominal_atomic_percent": {"Al": 13.64, "B": 1.8, "O": 64.09, "Si": 20.47}, "how_its_cells_were_made": "The learned potential PET-MAD-S 1.6 cooled 6 melts of about 103 atoms (starting temperature 4000 to 4500 K) at 110 to 120 K/ps, with its pressure corrected to DFT's, to 45% of their starting temperature, and then to 300 K in a few ps. VASP, in r²SCAN+rVV10 without spin, then relaxed each glass's atoms and volume at 0 K. Springs kept the hot anions from pairing. So fast a quench leaves more disorder than a real glass has, and the composition may really crystallise or unmix.", "cell": "Number 5 of 6. One cell's values scatter about the glass's.", "atoms_in_the_cell": {"Al": 14, "B": 2, "O": 66, "Si": 21}, "structure": {"method": "A learned potential's quench, last relaxed in r²SCAN+rVV10 by our DFT code.", "cubic_cell_side_angstrom": 11.308, "positions_angstrom": {"Al": [[3.8, 1.92, 10.18], [3.31, 5.36, 1.73], [9.97, 6.81, 0.89], [5.57, 4.21, 5.52], [1.5, 4.38, 3.48], [4.17, 9.95, 9.1], [2.15, 7.59, 3.67], [5.81, 8.41, 10.46], [0.9, 0.2, 3.19], [8.67, 9.83, 4.99], [10.11, 8.3, 3.15], [3.92, 1.17, 6.17], [7.33, 9.35, 8.11], [8.62, 2.84, 2.05]], "B": [[10.65, 1.97, 0.48], [6.92, 8.86, 3.22]], "O": [[9.94, 6.63, 2.71], [7.46, 1.75, 6.78], [9.07, 6.49, 6.7], [10.24, 8.62, 1.26], [10.81, 6.72, 8.71], [0.46, 0.27, 8.64], [9.38, 1.85, 0.88], [7.19, 11.13, 8.65], [2.33, 5.92, 3.13], [3.22, 6.62, 0.57], [4.16, 5.24, 5.44], [4.78, 0.28, 9.81], [8.69, 5.24, 4.51], [10.35, 9.06, 4.81], [2.69, 1.62, 0.13], [6.17, 8.58, 2.08], [8.33, 5.85, 9.06], [11.16, 4.57, 3.78], [4.66, 2.05, 2.3], [1.39, 10.35, 4.35], [0.73, 8.26, 2.76], [0.61, 9.9, 6.8], [6.85, 2.97, 1.52], [1.91, 7.26, 9.66], [8.43, 6.56, 0.27], [4.88, 4.7, 1.97], [9.44, 1.73, 8.47], [0.43, 10.71, 1.72], [2.27, 3.47, 4.7], [3.65, 8.35, 3.23], [4.02, 8.75, 10.52], [7.04, 1.45, 10.7], [0.02, 6.32, 11.29], [8.72, 2.48, 3.72], [2.65, 10.1, 8.46], [9.21, 4.45, 1.95], [11.09, 1.31, 3.75], [2.34, 1.17, 2.63], [8.79, 11.28, 4.15], [1.44, 7.87, 5.23], [6.84, 4.97, 6.36], [9.13, 3.85, 6.81], [7.61, 10.2, 6.48], [4.4, 10.71, 2.29], [6.59, 9.97, 10.89], [2.23, 4.48, 7.16], [0.35, 2.27, 1.38], [0.42, 2.84, 8.12], [11.06, 1.86, 10.51], [8.67, 8.38, 8.45], [4.13, 0.67, 4.54], [9.89, 1.48, 5.95], [2.93, 2.7, 8.94], [7.3, 4.24, 10.66], [8.24, 8.7, 3.59], [5.68, 9.01, 8.66], [6.08, 3.5, 4.03], [6.19, 6.76, 10.41], [6.05, 9.46, 4.13], [4.33, 2.93, 6.26], [5.24, 0.28, 6.96], [1.68, 8.85, 0.35], [1.25, 4.77, 9.58], [2.37, 0.72, 6.77], [5.0, 2.98, 10.8], [2.28, 3.8, 1.87]], "Si": [[11.0, 1.65, 8.94], [9.75, 5.1, 3.31], [4.87, 9.29, 2.94], [1.75, 3.68, 8.48], [1.95, 2.26, 1.36], [1.56, 10.95, 7.63], [5.55, 3.38, 2.55], [3.95, 0.8, 3.0], [8.41, 5.12, 6.1], [7.53, 5.85, 10.47], [3.14, 4.09, 5.9], [0.51, 9.17, 1.39], [2.7, 7.81, 10.95], [9.64, 1.33, 4.35], [0.63, 6.25, 9.79], [0.7, 9.29, 5.32], [9.27, 6.88, 8.26], [6.42, 0.08, 10.15], [6.82, 0.32, 7.06], [9.01, 2.28, 7.02], [6.53, 2.94, 11.16]]}}, "density": {"method": "The volume that VASP's r²SCAN+rVV10 gave after the learned potential's quench.", "known_error": "It was 4% from the measured density (root mean square) in 45 oxide glasses and dense films.", "g_per_cm3": 2.35}, "thermal_conductivity": {"method": "Calculated by the harmonic theory of Allen and Feldman, in r²SCAN+rVV10 without spin, by our plane-wave PAW DFT code. That relaxed the cell's atoms again at its volume, to 0.003 eV/Å, and found its force constants by perturbation theory, at 500 eV and Γ. They were interpolated to 4×4×4 wavevectors, with the long-ranged forces of the Born charges. A mode's diffusivity sums its couplings to the others by the heat flux, and we gave that sum's delta function a Gaussian's standard deviation of 1.5 meV, which is four spacings of the lower half of the modes. The modes have Bose–Einstein statistics, and the structure is frozen at every temperature. Anharmonicity, the long free paths of sound waves, any electrons' heat and a film's interfaces are left out.", "known_error": "It usually reads low, and it failed its check on films. For about 55 bulk oxide glasses at room temperature, it gave a median 0.8 of the measured value, and 0.65 to 1.1 for eight in ten. About a quarter of those were measured as diffusivities, which we multiplied by our own heat capacities. For 19 oxide and nitride films the median was 0.8 too, but that range was 0.5 to 1.6, and it predicted the changes between one laboratory's films no better than assuming none. In–Zn and In–Ga–Zn oxides read 0.45 to 0.75, and no oxide of Hf or Zr could be checked. Other temperatures are nearly unchecked, and the cold values can be much lower still, as Si₃N₄'s was at 100 K.", "at_300_k_w_per_m_k": 0.91, "along_x_y_and_z_at_300_k_w_per_m_k": [0.97, 0.892, 0.867], "by_temperature_w_per_m_k": {"100 K": 0.445, "150 K": 0.623, "200 K": 0.749, "250 K": 0.841, "300 K": 0.91, "400 K": 1.0, "500 K": 1.06, "600 K": 1.1}}, "dielectric_response": {"method": "Perturbation theory in r²SCAN+rVV10 by our DFT code, on a shifted 2×2×2 mesh, with the ions' part from the harmonic modes at Γ. One soft mode can dominate that part in a cell.", "known_error": "These weren't themselves checked against measurements. In 356 oxide cells both constants were a median 2% above those of a method in VASP, whose static constant erred by about 25% against measured oxides. That one was 1.6 to 1.8 times too high for five of nine films with much La or Zr, and only 0.4 to 0.6 of the four highest measured constants, those of Nb₂O₅, SrTa₂O₆, LaLuO₃ and a bismuth borate.", "electronic_dielectric_constant": 2.27, "static_dielectric_constant": 4.6, "mean_born_charges_e": {"Al": 2.66, "B": 2.11, "O": -1.62, "Si": 3.13}}, "run_times": ["r²SCAN+rVV10 relaxation, perturbation theory with a field and Allen–Feldman sums in our DFT code (103 atoms): 407 s on 16 vCPUs (AMD EPYC)."]}